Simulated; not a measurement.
{"formula": "LuN", "space_group": "Fm-3m", "property": "quasiparticle band gap", "method": {"name": "G₀W₀ from HSE06, without phonons or spin–orbit coupling, but for the values that name the coupling", "program": "dft", "known_error": "In our tests on six crystals whose gaps in r²SCAN are too narrow to start from, G₀W₀ from HSE06 without spin–orbit coupling was 0.1 to 0.5 eV wider than the measured gap."}, "notes": ["For the gap with spin–orbit coupling, each band edge is moved as the coupling moves it in r²SCAN.", "The DFT code gives the quasiparticle levels, and our own scripts extrapolate them in plane waves and k-points and interpolate them onto a denser mesh of k-points."], "values": {"band_gap_eV": 1.14, "gap_type": "indirect", "valence_top_at": "Γ", "conduction_bottom_at": "X", "least_direct_gap_eV": 1.87, "least_direct_gap_at": "X", "numerical_error_eV": 0.06, "quasiparticle_weight_at_valence_top": 0.78, "quasiparticle_weight_at_conduction_bottom": 0.82, "gap_between_the_same_states_in_HSE06_eV": 0.85, "gap_between_the_same_states_with_bare_exchange_eV": 7.4, "band_gap_with_spin_orbit_eV": 1.1, "least_direct_gap_with_spin_orbit_eV": 1.79}, "measured": ["The measured least direct gap is about 1.7 eV, at an unstated temperature, by optical spectroscopy, on a film (Devese et al., AIP Advances, 2022).", "A measured gap includes the effects of vibrations and of spin–orbit coupling, which usually narrow it, and an optical one is lower again by the exciton's binding. Where the gap is indirect, a value that isn't said to be direct or indirect may be the lowest direct gap.", "Measured: band gap 1.6 eV (rock-salt).", "Measured: band gap 1.55 eV (rock-salt).", "Measured: smallest direct gap 1.55 eV (optical absorption edge).", "Measured: smallest direct gap 1.6 eV (optical interband edge)."], "structure": {"cell": {"a": 4.737}, "sites": [["Lu", "4a", 0, 0, 0], ["N", "4b", 0.5, 0.5, 0.5]], "relaxed_in": "r²SCAN", "starting_structure": "a measured one from the Crystallography Open Database"}, "ground_state": {"method": "r²SCAN", "program": "dft", "energy_above_hull_meV_per_atom": 0, "band_gap_eV": 0.2, "magnetic_order": "none"}, "notes_on_the_results": {"notes": ["On 512 k-points, with the screening and the empty bands cut off at 100 eV, G₀W₀'s gap is an unconverged 0.73 eV. Extrapolating the mesh, from 216 and 512 points, changes that by +0.03 eV. Extrapolating the basis, by runs with harder PAW files and cutoffs of up to 600 eV on a coarser mesh, changes it by +0.38 eV. The numerical error is about ±0.06 eV, mostly from the basis."]}, "run_times": {"this_property": ["G₀W₀@HSE06 quasiparticle energies with their ground state, 3 runs (2 atoms, 75 bands, 100 eV screening cutoff): from 5 s (16 k-points) to 21 s (8×8×8 k-mesh) on 4 vCPUs (Intel Xeon), summing to 41 s.", "G₀W₀@HSE06 quasiparticle energies with their ground state, 3 runs (2 atoms, 16 k-points): from 5 s (498 bands, 400 eV screening cutoff) to 10 s (902 bands, 600 eV screening cutoff) on 16 vCPUs, summing to 24 s.", "r²SCAN single point with band energies (2 atoms, 9×9×9 k-mesh, bands at 13 k-points): 5 s on 4 vCPUs (Intel Xeon).", "r²SCAN+SOC single point with band energies (2 atoms, 8×8×8 k-mesh, with a search for the band edges over many further k-points): 6 s on 4 vCPUs (Intel Xeon).", "Together these used 9.9 vCPU-minutes."]}}